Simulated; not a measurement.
{"series": "Wet etching by HF, with 3 further water molecules: Si–SiH₃, with F or SiH₃ on the centre", "what_changes": "the number of SiH₃ groups on the centre", "about": "These values are gathered from the members' own records, and the series may have further members that aren't given here. A pair of members is compared in the methods that have both. The methods disagree on it if two put it in opposite orders, each by more than any stated margin, and it's otherwise too close to tell if one is within that margin. Signs are counted likewise. A percentage is null where the mean size is within the margin. Agreement between methods doesn't show that they're right.", "quantities": [{"quantity": "the free-energy barrier at 25 °C, in kJ/mol, as the largest rise from the separate reactants, their complex or an intermediate", "methods_and_checks": ["Each cluster is a free molecule, whose name gives the bond that breaks after a dash, or as atoms 1 and 2 of its SMILES, and one step's rate isn't a film's etch rate. The functionals' values are def2-TZVPD single points by PySCF 2.15.1, in SMD water unless another continuum is named, on B3LYP-D4's structures, which a learned potential proposed, and with B3LYP-D4's vibrations. Any CCSD(T) is Psi4 1.11's DLPNO, with MP2's correction to the basis limit and ωB97M-V's solvation. The separate reactants are the cluster alone, and the etchant with its waters, each at 1 mol/L but for water, which is pure. Every method's barrier is along the path whose top is the lowest found by ωB97M-V, though it may start from a minimum beside that path, and every method's highest free energy is on that same path, which needn't be the lowest by the other methods. These calculations missed their check against measurements. ωB97M-V's barriers are 13 kJ/mol (17%) off on average for molecules in water, and order 49 of 53 clearly different pairs rightly, but its differences are about as far off as the measured ones are large. Against films' etch rates it's 27 kJ/mol (30%) off for Si, Ge and their compounds, and 44 (54%) too low for metals' oxides. It orders only 24 of 35 clear pairs of films rightly, and wrongly makes nitride faster than silica in dilute HF, and Ge slower than Si in H₂O₂."], "members": [{"member": "SiF₃–SiH₃", "note": "Associative. Its record lists a doubt.", "ωB97M-V": 102.9, "PBE0-D3(BJ)": 106.4, "r²SCAN-D4": 94.1, "LC-ωPBE-D3(BJ)": 121.4, "CCSD(T)": 111.9, "ωB97M-V in C-PCM": 114.2}, {"member": "Si(SiH₃)F₂–SiH₃", "note": "Associative.", "ωB97M-V": 69.7, "PBE0-D3(BJ)": 78.1, "r²SCAN-D4": 65.5, "LC-ωPBE-D3(BJ)": 87.9, "CCSD(T)": 84.6, "ωB97M-V in C-PCM": 81.4}, {"member": "Si(SiH₃)₂F–SiH₃", "note": "Associative. Its record lists a doubt.", "ωB97M-V": 89.9, "PBE0-D3(BJ)": 95.5, "r²SCAN-D4": 90.1, "LC-ωPBE-D3(BJ)": 104.5, "CCSD(T)": 105.0, "ωB97M-V in C-PCM": 100.2}, {"member": "Si(SiH₃)₃–SiH₃", "note": "Associative.", "ωB97M-V": 142.1, "PBE0-D3(BJ)": 147.4, "r²SCAN-D4": 146.5, "LC-ωPBE-D3(BJ)": 156.8, "ωB97M-V in C-PCM": 158.4}], "agreement": {"margin": 4.0, "all methods": {"on_each_member's_sign": {"agree": 4, "disagree": 0}, "on_each_pair's_order": {"agree": 5, "disagree": 0, "too_close_to_tell": 1}}, "PBE0-D3(BJ) against ωB97M-V": {"on_each_member's_sign": {"agree": 4, "disagree": 0}, "on_each_pair's_order": {"agree": 6, "disagree": 0}, "mean_difference": 5.7, "mean_absolute_difference_as_percent_of_the_mean_size": 5.6, "mean_absolute_difference_in_changes_between_members_as_percent_of_their_mean_size": 6.5}, "r²SCAN-D4 against ωB97M-V": {"on_each_member's_sign": {"agree": 4, "disagree": 0}, "on_each_pair's_order": {"agree": 5, "disagree": 0, "too_close_to_tell": 1}, "mean_difference": -2.1, "mean_absolute_difference_as_percent_of_the_mean_size": 4.3, "mean_absolute_difference_in_changes_between_members_as_percent_of_their_mean_size": 19.1}, "LC-ωPBE-D3(BJ) against ωB97M-V": {"on_each_member's_sign": {"agree": 4, "disagree": 0}, "on_each_pair's_order": {"agree": 6, "disagree": 0}, "mean_difference": 16.5, "mean_absolute_difference_as_percent_of_the_mean_size": 16.3, "mean_absolute_difference_in_changes_between_members_as_percent_of_their_mean_size": 6.6}, "ωB97M-V in C-PCM against ωB97M-V": {"on_each_member's_sign": {"agree": 4, "disagree": 0}, "on_each_pair's_order": {"agree": 6, "disagree": 0}, "mean_difference": 12.4, "mean_absolute_difference_as_percent_of_the_mean_size": 12.3, "mean_absolute_difference_in_changes_between_members_as_percent_of_their_mean_size": 8.0}, "CCSD(T) against ωB97M-V": {"on_each_member's_sign": {"agree": 3, "disagree": 0}, "on_each_pair's_order": {"agree": 3, "disagree": 0}, "mean_difference": 13.0, "mean_absolute_difference_as_percent_of_the_mean_size": 14.9, "mean_absolute_difference_in_changes_between_members_as_percent_of_their_mean_size": 18.4}}}, {"quantity": "the path's highest free energy above the separate reactants at 25 °C, in kJ/mol", "methods_and_checks": ["Each cluster is a free molecule, whose name gives the bond that breaks after a dash, or as atoms 1 and 2 of its SMILES, and one step's rate isn't a film's etch rate. The functionals' values are def2-TZVPD single points by PySCF 2.15.1, in SMD water unless another continuum is named, on B3LYP-D4's structures, which a learned potential proposed, and with B3LYP-D4's vibrations. Any CCSD(T) is Psi4 1.11's DLPNO, with MP2's correction to the basis limit and ωB97M-V's solvation. The separate reactants are the cluster alone, and the etchant with its waters, each at 1 mol/L but for water, which is pure. Every method's barrier is along the path whose top is the lowest found by ωB97M-V, though it may start from a minimum beside that path, and every method's highest free energy is on that same path, which needn't be the lowest by the other methods. These calculations missed their check against measurements. ωB97M-V's barriers are 13 kJ/mol (17%) off on average for molecules in water, and order 49 of 53 clearly different pairs rightly, but its differences are about as far off as the measured ones are large. Against films' etch rates it's 27 kJ/mol (30%) off for Si, Ge and their compounds, and 44 (54%) too low for metals' oxides. It orders only 24 of 35 clear pairs of films rightly, and wrongly makes nitride faster than silica in dilute HF, and Ge slower than Si in H₂O₂."], "members": [{"member": "SiF₃–SiH₃", "ωB97M-V": 102.9, "PBE0-D3(BJ)": 106.4, "r²SCAN-D4": 94.1, "LC-ωPBE-D3(BJ)": 121.4, "CCSD(T)": 111.9, "ωB97M-V in C-PCM": 114.2}, {"member": "Si(SiH₃)F₂–SiH₃", "ωB97M-V": 69.7, "PBE0-D3(BJ)": 78.1, "r²SCAN-D4": 65.5, "LC-ωPBE-D3(BJ)": 87.9, "CCSD(T)": 84.6, "ωB97M-V in C-PCM": 81.4}, {"member": "Si(SiH₃)₂F–SiH₃", "ωB97M-V": 89.9, "PBE0-D3(BJ)": 95.5, "r²SCAN-D4": 90.1, "LC-ωPBE-D3(BJ)": 104.5, "CCSD(T)": 105.0, "ωB97M-V in C-PCM": 100.2}, {"member": "Si(SiH₃)₃–SiH₃", "ωB97M-V": 142.1, "PBE0-D3(BJ)": 147.4, "r²SCAN-D4": 146.5, "LC-ωPBE-D3(BJ)": 156.8, "ωB97M-V in C-PCM": 158.4}], "agreement": {"margin": 4.0, "all methods": {"on_each_member's_sign": {"agree": 4, "disagree": 0}, "on_each_pair's_order": {"agree": 5, "disagree": 0, "too_close_to_tell": 1}}, "PBE0-D3(BJ) against ωB97M-V": {"on_each_member's_sign": {"agree": 4, "disagree": 0}, "on_each_pair's_order": {"agree": 6, "disagree": 0}, "mean_difference": 5.7, "mean_absolute_difference_as_percent_of_the_mean_size": 5.6, "mean_absolute_difference_in_changes_between_members_as_percent_of_their_mean_size": 6.5}, "r²SCAN-D4 against ωB97M-V": {"on_each_member's_sign": {"agree": 4, "disagree": 0}, "on_each_pair's_order": {"agree": 5, "disagree": 0, "too_close_to_tell": 1}, "mean_difference": -2.1, "mean_absolute_difference_as_percent_of_the_mean_size": 4.3, "mean_absolute_difference_in_changes_between_members_as_percent_of_their_mean_size": 19.1}, "LC-ωPBE-D3(BJ) against ωB97M-V": {"on_each_member's_sign": {"agree": 4, "disagree": 0}, "on_each_pair's_order": {"agree": 6, "disagree": 0}, "mean_difference": 16.5, "mean_absolute_difference_as_percent_of_the_mean_size": 16.3, "mean_absolute_difference_in_changes_between_members_as_percent_of_their_mean_size": 6.6}, "ωB97M-V in C-PCM against ωB97M-V": {"on_each_member's_sign": {"agree": 4, "disagree": 0}, "on_each_pair's_order": {"agree": 6, "disagree": 0}, "mean_difference": 12.4, "mean_absolute_difference_as_percent_of_the_mean_size": 12.3, "mean_absolute_difference_in_changes_between_members_as_percent_of_their_mean_size": 8.0}, "CCSD(T) against ωB97M-V": {"on_each_member's_sign": {"agree": 3, "disagree": 0}, "on_each_pair's_order": {"agree": 3, "disagree": 0}, "mean_difference": 13.0, "mean_absolute_difference_as_percent_of_the_mean_size": 14.9, "mean_absolute_difference_in_changes_between_members_as_percent_of_their_mean_size": 18.4}}}, {"quantity": "the free energy of the whole reaction with the neutral reagent, between separate molecules with no explicit water at 25 °C, in kJ/mol", "methods_and_checks": ["Each cluster is a free molecule, whose name gives the bond that breaks after a dash, or as atoms 1 and 2 of its SMILES, and one step's rate isn't a film's etch rate. The functionals' values are def2-TZVPD single points by PySCF 2.15.1, in SMD water unless another continuum is named, on B3LYP-D4's structures, which a learned potential proposed, and with B3LYP-D4's vibrations. Any CCSD(T) is Psi4 1.11's DLPNO, with MP2's correction to the basis limit and ωB97M-V's solvation. The separate reactants are the cluster alone, and the etchant with its waters, each at 1 mol/L but for water, which is pure.", "Against eight measured equilibria, ωB97M-V's net reactions are 28 kJ/mol (109%) too favourable for the four in which HF replaces a borate's OH, and 6 (47%) off on average for the rest.", "Against the NBS tables (Wagman et al., J. Phys. Chem. Ref. Data 11, Suppl. 2, 1982), ωB97M-V in SMD hydrates a lone HF 14 kJ/mol (43%) too weakly, and a water 4 kJ/mol (16%) too strongly, which by itself makes the side with HF too high."], "members": [{"member": "SiF₃–SiH₃", "ωB97M-V": -131.4, "PBE0-D3(BJ)": -113.3, "r²SCAN-D4": -132.9, "LC-ωPBE-D3(BJ)": -116.1, "CCSD(T)": -133.4, "ωB97M-V in C-PCM": -133.7}, {"member": "Si(SiH₃)F₂–SiH₃", "ωB97M-V": -158.3, "PBE0-D3(BJ)": -135.7, "r²SCAN-D4": -154.2, "LC-ωPBE-D3(BJ)": -142.3, "CCSD(T)": -155.2, "ωB97M-V in C-PCM": -159.9}, {"member": "Si(SiH₃)₂F–SiH₃", "ωB97M-V": -130.2, "PBE0-D3(BJ)": -105.8, "r²SCAN-D4": -123.8, "LC-ωPBE-D3(BJ)": -113.7, "CCSD(T)": -124.0, "ωB97M-V in C-PCM": -131.6}, {"member": "Si(SiH₃)₃–SiH₃", "ωB97M-V": -78.7, "PBE0-D3(BJ)": -54.5, "r²SCAN-D4": -71.6, "LC-ωPBE-D3(BJ)": -61.7, "CCSD(T)": -69.8, "ωB97M-V in C-PCM": -79.9}], "agreement": {"margin": 4.0, "all methods": {"on_each_member's_sign": {"agree": 4, "disagree": 0}, "on_each_pair's_order": {"agree": 5, "disagree": 0, "too_close_to_tell": 1}}, "PBE0-D3(BJ) against ωB97M-V": {"on_each_member's_sign": {"agree": 4, "disagree": 0}, "on_each_pair's_order": {"agree": 5, "disagree": 0, "too_close_to_tell": 1}, "mean_difference": 22.3, "mean_absolute_difference_as_percent_of_the_mean_size": 17.9, "mean_absolute_difference_in_changes_between_members_as_percent_of_their_mean_size": 8.5}, "r²SCAN-D4 against ωB97M-V": {"on_each_member's_sign": {"agree": 4, "disagree": 0}, "on_each_pair's_order": {"agree": 5, "disagree": 0, "too_close_to_tell": 1}, "mean_difference": 4.03, "mean_absolute_difference_as_percent_of_the_mean_size": 3.8, "mean_absolute_difference_in_changes_between_members_as_percent_of_their_mean_size": 11.7}, "LC-ωPBE-D3(BJ) against ωB97M-V": {"on_each_member's_sign": {"agree": 4, "disagree": 0}, "on_each_pair's_order": {"agree": 5, "disagree": 0, "too_close_to_tell": 1}, "mean_difference": 16.2, "mean_absolute_difference_as_percent_of_the_mean_size": 13.0, "mean_absolute_difference_in_changes_between_members_as_percent_of_their_mean_size": 2.3}, "CCSD(T) against ωB97M-V": {"on_each_member's_sign": {"agree": 4, "disagree": 0}, "on_each_pair's_order": {"agree": 5, "disagree": 0, "too_close_to_tell": 1}, "mean_difference": 4.05, "mean_absolute_difference_as_percent_of_the_mean_size": 4.1, "mean_absolute_difference_in_changes_between_members_as_percent_of_their_mean_size": 14.9}, "ωB97M-V in C-PCM against ωB97M-V": {"on_each_member's_sign": {"agree": 4, "disagree": 0}, "on_each_pair's_order": {"agree": 5, "disagree": 0, "too_close_to_tell": 1}, "mean_difference": -1.62, "mean_absolute_difference_as_percent_of_the_mean_size": 1.3, "mean_absolute_difference_in_changes_between_members_as_percent_of_their_mean_size": 1.5}}}]}